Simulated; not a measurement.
{"formula": "Ti2NbSe6", "space_group": "C2/m", "property": "electric field gradients and quadrupole couplings", "method": {"name": "r²SCAN+rVV10", "program": "dft", "known_error": "In our tests on 74 crystals, 83 quadrupole couplings of various elements lay typically 10% from the measured ones, and within 25% four times in five, though small ones can be far off."}, "notes": ["The gradients are for atoms at rest. Vzz is the tensor's principal value of largest size. A coupling is the size of eQVzz/h, for the isotope's tabulated quadrupole moment Q (Stone, IAEA, INDC(NDS)-0833, 2021). A site's number counts its element's sites in the structure's order."], "caution": "Some of these results are doubtful; see the notes after them.", "values": {"sites": {"Ti": {"Vzz_1e21_V_per_m2": -2.88, "asymmetry": 0.13, "isotope": "49Ti", "quadrupole_coupling_size_MHz": 17.2, "highest_NQR_line_MHz": 3.68}, "Nb": {"Vzz_1e21_V_per_m2": -6.38, "asymmetry": 0.22, "Vzz_axis": "at 57° to its shortest bond (to Se)", "isotope": "93Nb", "quadrupole_coupling_size_MHz": 49.4, "highest_NQR_line_MHz": 8.2}, "Se1": {"Vzz_1e21_V_per_m2": -3.61, "asymmetry": 0.54}, "Se2": {"Vzz_1e21_V_per_m2": -4.9, "asymmetry": 0.3}, "Se3": {"Vzz_1e21_V_per_m2": -4.09, "asymmetry": 0.05}}}, "structure": {"cell": {"a": 16.137, "b": 3.519, "c": 7.571, "beta": 108.48}, "sites": [["Ti", "4i", 0.3326, 0, 0.666], ["Nb", "2a", 0, 0, 0], ["Se", "4i", 0.1684, 0, 0.0891], ["Se", "4i", 0.1669, 0, 0.5767], ["Se", "4i", 0.4998, 0, 0.7474]], "relaxed_in": "r²SCAN+rVV10", "starting_structure": "a calculated one from the Alexandria database"}, "ground_state": {"method": "r²SCAN+rVV10", "program": "dft", "energy_above_hull_meV_per_atom": 29, "magnetic_order": "none"}, "notes_on_the_results": {"notes": ["By Löwdin's projections, Nb's d orbitals hold 4.00 electrons, and dxy + dx²−y² − (dxz + dyz)/2 − dz² is −0.09, with z along the axis of Vzz. These counts move charge from anions to cations, so they compare only between sites with like neighbours, and to about 0.03 electron. A positive imbalance makes Vzz more positive, but uneven p orbitals, which aren't counted, often outweigh it.", "At Ti, Se1, Se2 and Se3, a coarser mesh of k-points may change the gradient by up to a quarter, or by 0.04 × 10²¹ V/m² where it is small."]}, "run_times": {"this_property": ["r²SCAN+rVV10 single point with electric field gradients, 2 runs (9 atoms): 23 s (972 k-points) and 41 s (2,112 k-points) on 16 vCPUs (AMD EPYC).", "r²SCAN+rVV10 single point (9 atoms, 450 k-points): 20 s on 16 vCPUs (AMD EPYC).", "Together these used 22 vCPU-minutes."]}}